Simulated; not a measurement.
{"formula": "HfCoGa2", "space_group": "I4mm", "property": "magnetic ground state among collinear orders", "method": {"name": "r²SCAN", "program": "dft", "known_error": "On metals of V to Ni other than oxides and halides in our tests, it told rightly whether a magnet has a net moment or is an antiferromagnet in 82 of 96, made strong magnets' net moments 14% too large on average, and gave moments to 13 of 22 that have no magnetic order. Its competing phases and elements may have used any of our builds. Put on one zero, their energies agreed within 0.13 meV per atom in nine of ten, but about one magnetic run in fifty ended in another state."}, "notes": ["The values leave out spin–orbit coupling."], "values": {"magnetic_order": "none", "kind_of_order_is_decided_in_this_method": true, "net_moment_μB_per_formula_unit": 0.0}, "structure": {"cell": {"a": 12.147, "c": 8.051}, "sites": [["Hf", "2a", 0, 0, 0], ["Hf", "2a", 0, 0, 0.4637], ["Hf", "8c", 0.2006, 0.2006, 0.5814], ["Hf", "8d", 0.2807, 0, 0.0694], ["Co", "4b", 0, 0.5, 0.3433], ["Co", "8c", 0.1627, 0.1627, 0.9266], ["Co", "8d", 0.2162, 0, 0.433], ["Ga", "8c", 0.1317, 0.1317, 0.2376], ["Ga", "8d", 0.1617, 0, 0.7445], ["Ga", "8d", 0.3838, 0, 0.5939], ["Ga", "16e", 0.1399, 0.3516, 0.3328]], "relaxed_in": "r²SCAN", "starting_structure": "a measured one from the Crystallography Open Database"}, "ground_state": {"method": "r²SCAN", "program": "dft", "energy_above_hull_meV_per_atom": 0}, "notes_on_the_results": {"notes": ["No state is clearly lower than this one, of those found from nine collinear starts."]}}